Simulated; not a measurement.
{"material": "amorphous Zn₆₃Ga₃₇ oxide", "nominal_atomic_percent": {"Ga": 16.93, "O": 54.23, "Zn": 28.83}, "how_its_cells_were_made": "The learned potential PET-MAD-S 1.6 cooled 6 melts of about 99 atoms (starting temperature 2800 to 3400 K) at 62 to 74 K/ps, with its pressure corrected to DFT's, to 45% of their starting temperature, and then to 300 K in a few ps. VASP, in r²SCAN+rVV10 without spin, then relaxed each glass's atoms and volume at 0 K. Springs kept the hot anions from pairing. So fast a quench leaves more disorder than a real glass has, and the composition may really crystallise or unmix.", "cell": "Number 1 of 6. One cell's values scatter about the glass's.", "atoms_in_the_cell": {"Ga": 16, "O": 52, "Zn": 28}, "structure": {"method": "A learned potential's quench, last relaxed in r²SCAN+rVV10 by our DFT code.", "cubic_cell_side_angstrom": 10.544, "positions_angstrom": {"Ga": [[1.8, 7.19, 9.53], [6.74, 4.41, 10.51], [9.64, 5.55, 10.51], [5.94, 5.56, 7.54], [7.11, 10.12, 6.58], [3.56, 0.67, 2.8], [3.39, 7.82, 2.73], [9.96, 8.92, 9.78], [7.02, 2.42, 8.08], [1.2, 3.81, 9.62], [4.58, 6.42, 0.21], [1.91, 3.23, 6.81], [2.61, 3.61, 3.91], [3.2, 0.47, 6.08], [1.09, 9.94, 3.86], [9.0, 2.53, 0.09]], "O": [[3.29, 2.02, 7.15], [7.91, 5.73, 0.79], [2.38, 5.0, 6.81], [10.24, 6.25, 1.77], [1.67, 7.66, 7.68], [5.13, 4.79, 1.13], [4.91, 6.69, 6.49], [6.11, 9.46, 5.22], [3.76, 9.74, 7.28], [4.44, 1.85, 1.77], [9.96, 9.46, 3.15], [6.88, 2.06, 4.42], [9.97, 7.85, 6.18], [4.14, 9.49, 2.48], [9.61, 2.73, 3.62], [10.47, 3.68, 0.43], [4.5, 6.79, 3.82], [0.81, 5.63, 9.59], [5.72, 3.73, 7.13], [1.53, 2.7, 5.09], [7.48, 2.98, 1.12], [5.68, 10.52, 10.18], [8.74, 10.5, 5.77], [7.32, 8.97, 8.01], [4.17, 1.03, 4.58], [1.74, 0.74, 2.81], [0.95, 8.41, 0.1], [1.7, 5.29, 4.11], [1.54, 10.29, 5.61], [10.34, 10.09, 8.43], [9.93, 5.06, 5.97], [8.5, 9.18, 0.34], [8.27, 1.44, 9.27], [9.83, 1.18, 1.05], [8.55, 2.57, 6.94], [3.62, 7.2, 9.39], [5.96, 5.78, 9.37], [2.99, 6.59, 1.39], [8.51, 4.18, 9.4], [1.74, 8.26, 3.39], [0.57, 2.93, 8.09], [6.12, 0.97, 7.32], [5.91, 2.87, 9.59], [4.32, 4.06, 4.37], [6.85, 0.16, 2.16], [7.83, 7.4, 4.12], [2.98, 3.58, 9.77], [9.18, 7.18, 9.36], [7.66, 5.89, 7.0], [7.27, 4.9, 3.64], [2.05, 3.51, 2.15], [5.83, 7.6, 0.88]], "Zn": [[0.09, 4.05, 4.54], [9.81, 1.33, 7.96], [3.53, 5.7, 5.36], [0.81, 6.3, 6.51], [8.58, 7.55, 7.51], [6.07, 1.58, 0.77], [8.72, 1.78, 5.13], [9.0, 8.81, 4.76], [6.13, 0.32, 3.93], [4.3, 3.08, 8.48], [5.68, 9.41, 1.28], [7.74, 3.13, 3.02], [8.21, 5.73, 5.16], [0.49, 2.18, 2.17], [5.41, 5.16, 3.05], [8.74, 10.43, 1.91], [0.37, 8.07, 1.96], [9.08, 4.37, 7.56], [8.28, 6.32, 2.56], [4.86, 10.48, 8.53], [7.4, 7.41, 10.34], [7.51, 10.21, 9.54], [3.68, 3.41, 1.0], [0.65, 9.2, 6.96], [3.68, 7.82, 7.51], [5.37, 2.74, 5.41], [5.92, 7.63, 4.84], [1.48, 5.5, 2.15]]}}, "density": {"method": "The volume that VASP's r²SCAN+rVV10 gave after the learned potential's quench.", "known_error": "It was 4% from the measured density (root mean square) in 45 oxide glasses and dense films.", "g_per_cm3": 5.35}, "thermal_conductivity": {"method": "Calculated by the harmonic theory of Allen and Feldman, in r²SCAN+rVV10 without spin, by our plane-wave PAW DFT code. That relaxed the cell's atoms again at its volume, to 0.003 eV/Å, and found its force constants by perturbation theory, at 500 eV and Γ. They were interpolated to 4×4×4 wavevectors, with the long-ranged forces of the Born charges. A mode's diffusivity sums its couplings to the others by the heat flux, and we gave that sum's delta function a Gaussian's standard deviation of 1 meV, which is four spacings of the lower half of the modes. The modes have Bose–Einstein statistics, and the structure is frozen at every temperature. Anharmonicity, the long free paths of sound waves, any electrons' heat and a film's interfaces are left out.", "known_error": "It usually reads low, and it failed its check on films. For about 55 bulk oxide glasses at room temperature, it gave a median 0.8 of the measured value, and 0.65 to 1.1 for eight in ten. About a quarter of those were measured as diffusivities, which we multiplied by our own heat capacities. For 19 oxide and nitride films the median was 0.8 too, but that range was 0.5 to 1.6, and it predicted the changes between one laboratory's films no better than assuming none. In–Zn and In–Ga–Zn oxides read 0.45 to 0.75, and no oxide of Hf or Zr could be checked. Other temperatures are nearly unchecked, and the cold values can be much lower still, as Si₃N₄'s was at 100 K.", "at_300_k_w_per_m_k": 0.791, "along_x_y_and_z_at_300_k_w_per_m_k": [0.817, 0.766, 0.791], "by_temperature_w_per_m_k": {"100 K": 0.469, "150 K": 0.603, "200 K": 0.691, "250 K": 0.75, "300 K": 0.791, "400 K": 0.841, "500 K": 0.868, "600 K": 0.884}}, "dielectric_response": {"method": "Perturbation theory in r²SCAN+rVV10 by our DFT code, on a shifted 2×2×2 mesh, with the ions' part from the harmonic modes at Γ. One soft mode can dominate that part in a cell.", "known_error": "These weren't themselves checked against measurements. In 356 oxide cells both constants were a median 2% above those of a method in VASP, whose static constant erred by about 25% against measured oxides. That one was 1.6 to 1.8 times too high for five of nine films with much La or Zr, and only 0.4 to 0.6 of the four highest measured constants, those of Nb₂O₅, SrTa₂O₆, LaLuO₃ and a bismuth borate.", "electronic_dielectric_constant": 3.85, "static_dielectric_constant": 10.8, "mean_born_charges_e": {"Ga": 2.85, "O": -2.0, "Zn": 2.09}}, "run_times": ["r²SCAN+rVV10 relaxation, perturbation theory with a field and Allen–Feldman sums in our DFT code (96 atoms): 555 s on 16 vCPUs (AMD EPYC)."]}